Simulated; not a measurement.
{"material": "I4₁/amd MoB(001) on Pm-3m PrCd(100)", "family": "joints between two conductors", "design": {"substrate": "PrCd", "film": "MoB", "fit": 1}, "method": "One abrupt interface between two stoichiometric slabs in vacuum, at 0 K, with the film strained to the substrate. Indices are on the axes of each space group's standard setting. Each crystal was relaxed beforehand in r²SCAN+rVV10 in VASP. The learned potential PET-MAD ranked its faces and endings, and with D3 chose the arrangement, and but for magnetic metals and some other magnets set the film's thinning and inner displacements and each slab's far face, which DFT holds as they are. r²SCAN+rVV10 in our DFT code (PAW, 480 eV, dipole correction) relaxed up to 6 Å on each side of the interface, and the same atoms of each slab alone, for up to three pairs of endings. The values are those of the pair with the highest work of separation less the cost of its two cuts, which is the potential's less what the bare slabs gain in DFT.", "check_against_measurements": {"summary": "The works were compared with published values for 30 pairs. The 6 pairs of solid elements, whose values rest on estimated surface energies, were 0.27 J/m² off (root mean square), but the 24 of a metal on a carbide, nitride or boride, mostly measured as liquid drops and then raised by 28% (the median by which the solid metals' calculated surface energies exceed their liquids' measured surface tensions), were 1.3 J/m² too high on average, and their differences hardly beat predicting none (1.15 against 1.26 J/m²). The work functions of 41 faces, nearly all of elements, were 0.31 eV off, and 0.11 eV too low on average. Works between other compounds, and the distance, are unchecked. About a fifth of the library was added after this comparison: most of its magnets, ordered alloys and semimetals, every crystal of over 24 atoms, and those with Pr, Nd or a noble gas.", "properties": {"work of separation": {"bar": "missed, with an error in a change of 1.18 J/m², against a bar of 0.45 and 1.44 for predicting no change", "least_change_taken_as_resolved": "1.45 J/m²"}, "contact potential": {"bar": "missed, with an error in a change of 0.41 eV, against a bar of 0.30 and 0.82 for predicting no change", "least_change_taken_as_resolved": "0.45 eV"}}}, "warnings": ["The 4f electrons of Pr are held in the core, as for a trivalent atom, by pslibrary's PAW files with an added f projector that was set by agreement with VASP.", "Nothing tests how far the two crystals would react in time, or whether this interface could be grown. Other faces, endings or oxygen contents can give very different values."], "substrate": {"formula": "PrCd", "space_group": "Pm-3m", "lattice_lengths_A": [3.85, 3.85, 3.85], "face": "(100)", "cells_in_the_ending": 1, "outer_planes_before_relaxing": "Pr, Cd at 1.9 Å", "on_the_relaxed_bare_face": "each element's outermost atom lies at a depth of 0.0 Å for Pr and 1.7 Å for Cd", "bare_work_function_eV": 2.9}, "film": {"formula": "MoB", "space_group": "I4_1/amd", "lattice_lengths_A": [3.115, 3.115, 16.951], "face": "(001)", "cells_in_the_ending": 1, "outer_planes_before_relaxing": "B, Mo at 0.7 Å, Mo at 2.5 Å", "on_the_relaxed_bare_face": "each element's outermost atom lies at a depth of 0.0 Å for B and 0.4 Å for Mo", "note": "The lattice lengths are the unstrained crystal's, and the bare levels the strained film's.", "bare_work_function_eV": 4.71}, "fit": "8 cells of MoB(001) on 5 of PrCd(100), with [110] along [012], in 74.1 Å² and 126 atoms; the film is strained by −2.3% and −2.3% in the plane and +2.2% along its normal", "values": {"work_of_separation_J_per_m2": 2.97, "shortest_distance_across_A": 2.57, "contact_potential_eV": 1.8}, "standard_errors": {}, "definitions": {"work_of_separation_J_per_m2": "The energy to part the interface into two relaxed slabs, with the film still strained.", "shortest_distance_across_A": "The shortest distance between an atom of the substrate and one of the film.", "contact_potential_eV": "The film's work function less the substrate's, on the bare faces that join."}, "search": ["the learned potential PET-MAD, with D3's dispersion, relaxed 32 placings of 2 pairs of endings, and has a work of separation of 3.12 J/m² for this one", "PrCd ends, before relaxing and in one cell of its face, in Pr, Cd at 1.9 Å", "MoB ends, before relaxing and in one cell of its face, in B, Mo at 0.7 Å, Mo at 2.5 Å", "the potential has no spin, and was given La in place of Pr"], "other_endings": ["in the same DFT with PrCd ending in Cd, Pr at 1.9 Å, which ranks 0.76 J/m² behind: contact potential +0.72 eV and work of separation 2.25 J/m², with a bare work function of 3.99 eV for PrCd and B–Cd nearest across (its joined cell's furthest atom, of Cd, moved 1.23 Å; less sure, for a rearranged joined cell and a slab that may have changed form)"], "bonding": "shortest distance across 2.57 Å (B–Pr, the film's atom first); contacts within 1.17 times their covalent radii and 0.7 Å of both atoms' shortest: B–Pr 16.2 per nm² at 2.57–3.16 Å, Mo–Pr 6.7 per nm² at 2.82–3.20 Å", "structure": {"cell_A": [[3.85, 7.699, 0.0], [-7.699, 3.85, 0.0], [0.0, 0.0, 38.4]], "symbols": "Cd Pr Cd Pr Cd Pr Cd Pr Cd Pr Cd Pr Cd Pr Cd Pr Cd Pr Cd Pr Cd Pr Cd Pr Cd Pr Cd Pr Cd Pr B Mo Mo B B Mo Mo B B Mo Mo B B Mo Mo B B Mo Mo B B Mo Mo B B Mo Mo B B Mo Mo B B Mo Mo B B Mo Mo B B Mo Mo B B Mo Mo B B Mo Mo B B Mo Mo B B Mo Mo B B Mo Mo B B Mo Mo B B Mo Mo B B Mo Mo B B Mo Mo B B Mo Mo B B Mo Mo B B Mo Mo B B Mo Mo B", "substrate_atoms": 30, "positions_from_the_learned_potential_A": [[-1.92, 5.77, 7.4], [-3.85, 3.84, 9.27], [-1.92, 5.77, 11.28], [-3.82, 3.83, 13.28], [-1.91, 5.77, 15.26], [-3.69, 3.71, 17.29], [-1.92, 9.62, 7.4], [-3.85, 7.69, 9.27], [-1.92, 9.62, 11.28], [-3.88, 7.67, 13.29], [-2.05, 9.69, 15.23], [-4.0, 7.54, 17.29], [-5.77, 5.77, 7.4], [-3.85, 11.54, 9.27], [-5.77, 5.77, 11.28], [3.84, 7.69, 13.24], [-5.84, 5.65, 15.23], [-7.7, 3.85, 17.47], [1.93, 5.77, 7.4], [0.0, 3.84, 9.27], [1.93, 5.77, 11.28], [0.03, 3.88, 13.28], [1.97, 5.9, 15.24], [0.14, 4.01, 17.3], [-1.92, 1.92, 7.4], [0.0, 7.69, 9.27], [-1.92, 1.92, 11.28], [-0.03, 7.73, 13.29], [-1.8, 1.87, 15.23], [-0.16, 7.86, 17.29], [0.96, 1.94, 31.0], [-4.81, 4.82, 30.67], [-6.73, 5.78, 28.73], [-4.81, 4.82, 28.06], [-5.29, 6.26, 27.0], [-3.37, 5.3, 26.28], [-5.29, 6.26, 24.47], [-3.37, 5.3, 23.75], [-5.77, 7.7, 22.71], [-3.84, 6.75, 22.0], [-5.77, 7.7, 20.11], [-3.84, 6.74, 19.78], [2.89, 5.78, 31.0], [-2.89, 8.67, 30.67], [-4.81, 9.63, 28.73], [-2.89, 8.67, 28.06], [-3.37, 10.11, 27.0], [-1.44, 9.15, 26.28], [-3.37, 10.11, 24.46], [-1.44, 9.15, 23.74], [-7.7, 3.85, 22.7], [-5.77, 2.89, 21.97], [-7.7, 3.85, 20.23], [-5.75, 2.91, 19.54], [-5.77, 2.9, 31.0], [-3.85, 1.93, 30.67], [-5.77, 2.89, 28.73], [-3.85, 1.93, 28.06], [-4.33, 3.37, 27.0], [-2.4, 2.41, 26.28], [-4.33, 3.37, 24.47], [-2.4, 2.41, 23.74], [-4.81, 4.82, 22.71], [-2.89, 3.86, 22.0], [-4.85, 4.84, 20.02], [-2.89, 3.86, 19.77], [-2.89, 3.86, 31.0], [-0.96, 2.9, 30.67], [-2.88, 3.85, 28.73], [-0.96, 2.89, 28.06], [-1.44, 4.33, 27.0], [0.48, 3.37, 26.28], [-1.44, 4.33, 24.48], [0.48, 3.37, 23.74], [-1.92, 5.78, 22.73], [-0.01, 4.81, 22.01], [-1.92, 5.78, 19.97], [-0.01, 4.81, 19.78], [-3.85, 6.75, 31.0], [-1.92, 5.78, 30.67], [-3.85, 6.74, 28.73], [-1.92, 5.78, 28.06], [-2.4, 7.22, 27.0], [-0.48, 6.26, 26.28], [-2.4, 7.23, 24.48], [-0.48, 6.26, 23.75], [-2.88, 8.67, 22.71], [-0.96, 7.69, 22.01], [-2.86, 8.71, 20.02], [-0.96, 7.7, 19.78], [-0.96, 7.71, 31.0], [0.96, 6.75, 30.67], [-0.96, 7.7, 28.73], [0.96, 6.74, 28.06], [0.48, 8.18, 27.0], [2.41, 7.22, 26.28], [0.49, 8.19, 24.47], [2.41, 7.22, 23.72], [-3.85, 1.93, 22.71], [-1.93, 0.97, 21.97], [-3.85, 1.93, 20.11], [1.9, 8.65, 19.54], [-1.92, 0.97, 31.0], [0.0, 0.01, 30.67], [-1.92, 0.97, 28.73], [0.0, 0.0, 28.06], [-0.48, 1.45, 27.0], [-6.25, 4.33, 26.28], [-0.48, 1.45, 24.46], [-6.25, 4.34, 23.73], [-0.96, 2.89, 22.72], [-6.73, 5.78, 21.97], [-0.98, 2.85, 20.02], [0.95, 1.95, 19.54], [0.0, 4.82, 31.0], [1.93, 3.86, 30.67], [0.0, 4.82, 28.73], [1.93, 3.85, 28.06], [1.45, 5.3, 27.0], [-4.33, 8.18, 26.28], [1.45, 5.3, 24.47], [-4.33, 8.19, 23.74], [0.96, 6.74, 22.71], [2.89, 5.77, 21.96], [1.01, 6.72, 20.03], [-4.79, 9.6, 19.54]], "relaxed_positions_A": [[-1.92, 5.77, 7.4], [-3.85, 3.84, 9.27], [-1.92, 5.77, 11.28], [-3.82, 3.82, 13.23], [-1.92, 5.77, 15.13], [-3.6, 3.64, 17.2], [-1.92, 9.62, 7.4], [-3.85, 7.69, 9.27], [-1.92, 9.62, 11.28], [-3.87, 7.67, 13.23], [-2.05, 9.68, 15.08], [-4.04, 7.43, 17.21], [-5.77, 5.77, 7.4], [-3.85, 11.54, 9.27], [-5.77, 5.77, 11.28], [3.86, 7.7, 13.14], [-5.83, 5.66, 15.09], [-7.69, 3.85, 17.3], [1.93, 5.77, 7.4], [0.0, 3.84, 9.27], [1.93, 5.77, 11.28], [0.04, 3.88, 13.23], [2.0, 5.89, 15.09], [0.2, 4.12, 17.21], [-1.92, 1.92, 7.4], [0.0, 7.69, 9.27], [-1.92, 1.92, 11.28], [-0.02, 7.73, 13.23], [-1.79, 1.87, 15.08], [-0.24, 7.91, 17.2], [0.96, 1.93, 30.87], [-4.81, 4.82, 30.53], [-6.73, 5.78, 28.6], [-4.81, 4.82, 27.92], [-5.29, 6.26, 26.87], [-3.36, 5.3, 26.14], [-5.29, 6.26, 24.35], [-3.36, 5.3, 23.62], [-5.77, 7.7, 22.58], [-3.84, 6.75, 21.88], [-5.77, 7.7, 20.0], [-3.85, 6.73, 19.67], [2.89, 5.78, 30.87], [-2.88, 8.67, 30.53], [-4.81, 9.63, 28.6], [-2.89, 8.66, 27.92], [-3.37, 10.11, 26.87], [-1.44, 9.15, 26.14], [-3.36, 10.11, 24.33], [-1.44, 9.15, 23.6], [-7.7, 3.85, 22.57], [-5.76, 2.89, 21.83], [-7.7, 3.85, 20.12], [-5.75, 2.91, 19.38], [-5.77, 2.9, 30.87], [-3.85, 1.93, 30.53], [-5.77, 2.89, 28.6], [-3.85, 1.93, 27.92], [-4.33, 3.37, 26.87], [-2.4, 2.41, 26.14], [-4.33, 3.37, 24.34], [-2.4, 2.41, 23.6], [-4.81, 4.82, 22.57], [-2.89, 3.86, 21.88], [-4.84, 4.84, 19.89], [-2.88, 3.85, 19.66], [-2.89, 3.86, 30.87], [-0.96, 2.9, 30.53], [-2.88, 3.85, 28.6], [-0.96, 2.89, 27.92], [-1.44, 4.33, 26.87], [0.48, 3.37, 26.14], [-1.44, 4.33, 24.36], [0.48, 3.37, 23.61], [-1.92, 5.78, 22.57], [0.0, 4.81, 21.88], [-1.92, 5.78, 19.89], [0.0, 4.82, 19.67], [-3.85, 6.75, 30.87], [-1.92, 5.78, 30.53], [-3.85, 6.74, 28.6], [-1.92, 5.78, 27.92], [-2.4, 7.22, 26.87], [-0.48, 6.26, 26.14], [-2.4, 7.23, 24.36], [-0.48, 6.25, 23.62], [-2.88, 8.67, 22.56], [-0.95, 7.7, 21.88], [-2.86, 8.7, 19.91], [-0.96, 7.7, 19.66], [-0.96, 7.71, 30.87], [0.97, 6.75, 30.53], [-0.96, 7.7, 28.6], [0.96, 6.74, 27.92], [0.48, 8.18, 26.87], [2.41, 7.22, 26.14], [0.49, 8.18, 24.34], [2.41, 7.22, 23.59], [-3.85, 1.93, 22.57], [-1.93, 0.96, 21.83], [-3.85, 1.93, 20.0], [1.91, 8.64, 19.38], [-1.92, 0.97, 30.87], [0.0, 0.01, 30.53], [-1.92, 0.97, 28.6], [0.0, 0.0, 27.92], [-0.48, 1.45, 26.87], [-6.25, 4.33, 26.14], [-0.48, 1.44, 24.33], [-6.25, 4.34, 23.59], [-0.96, 2.88, 22.56], [-6.72, 5.79, 21.84], [-0.99, 2.85, 19.91], [0.94, 1.95, 19.39], [0.0, 4.82, 30.87], [1.93, 3.86, 30.53], [0.0, 4.82, 28.6], [1.93, 3.85, 27.92], [1.45, 5.3, 26.87], [-4.33, 8.18, 26.14], [1.45, 5.3, 24.35], [-4.32, 8.19, 23.61], [0.96, 6.73, 22.57], [2.88, 5.77, 21.84], [1.0, 6.72, 19.89], [-4.78, 9.61, 19.39]], "largest_force_eV_per_A": 0.053}, "run_times": ["structure search with the learned potential PET-MAD and D3 (126 atoms): 134 s on 16 vCPUs (Intel Xeon).", "r²SCAN+rVV10 relaxation of a slab in our DFT code, 2 runs (96 to 126 atoms): 93 to 321 s each on 16 vCPUs (Intel Xeon).", "r²SCAN+rVV10 single point of a slab in our DFT code, 2 runs (96 to 126 atoms): 86 to 223 s each on 16 vCPUs (Intel Xeon).", "r²SCAN+rVV10 relaxation of a slab in our DFT code (30 atoms): 297 s on 16 vCPUs (Intel Xeon).", "r²SCAN+rVV10 single point of a slab in our DFT code, 3 runs (30 to 126 atoms): 57 to 1,687 s each on 16 vCPUs (AMD EPYC, Intel Xeon).", "r²SCAN+rVV10 relaxation of a slab in our DFT code, 2 runs (30 to 126 atoms): 95 to 949 s each on 16 vCPUs (AMD EPYC)."]}